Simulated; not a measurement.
{"series": "Core levels of the products of the adsorption of chlorinating gases on bare β-Si₃N₄(0001)", "what_changes": "the gas", "about": "These values are gathered from the members' own records, and the series may have further members that aren't given here. A pair of members is compared in the methods that have both. The methods disagree on it if two put it in opposite orders, each by more than any stated margin, and it's otherwise too close to tell if one is within that margin. Signs are counted likewise. A percentage is null where the mean size is within the margin. Agreement between methods doesn't show that they're right.", "quantities": [{"quantity": "Cl 2p3/2 binding energy from the clean face's vacuum level, in eV", "methods_and_checks": ["Plane-wave PAW DFT in VASP 6.6.1, as the difference of total energies with and without a core hole, corrected on a surface for the hole's periodic images. Each functional takes the same structure, which r²SCAN+rVV10 in our DFT code relaxed, mostly from a learned potential's proposal. Each element's binding energies are tied to one measured line, so the functionals' agreement on their size shows little, and it's their changes between members that test them. The runs have a frozen core, and on our test molecules r²SCAN's 2p shifts of Al, Si, P and S were on average 6 to 7% larger than all-electron PySCF's, by up to 0.6 eV, and some metals' were off by as large a share or more. A small shift whose initial- and final-state parts nearly cancel can be off by a larger one. A member with unlike atoms of an element gives the sort that its note names. Unless the quantity names an element, that atom can be of another element from one member to the next, as the one that binds comes first. Outside metals each face has its own zero, its vacuum level, so a change of binding energy between faces includes that of their potentials, and spectra wouldn't show it as it stands. Members can differ in their site and coverage, and their own records have the known errors."], "members": [{"member": "HCl", "note": "2p3/2 of Cl, bonded to Si of the surface; its sort is unchecked against measurements", "r²SCAN": 204.93, "HSE06": 204.9, "PBEsol": 204.96}, {"member": "Cl2", "note": "2p3/2 of Cl, bonded to Si of the surface; its sort is unchecked against measurements", "r²SCAN": 204.59, "HSE06": 204.75, "PBEsol": 204.4}, {"member": "BCl3", "note": "2p3/2 of Cl in BCl2, bonded to B, and to Si of the surface; its sort is unchecked against measurements", "r²SCAN": 206.9, "HSE06": 206.91, "PBEsol": 206.83}], "agreement": {"margin": 0.1, "all methods": {"on_each_member's_sign": {"agree": 3, "disagree": 0}, "on_each_pair's_order": {"agree": 3, "disagree": 0}}, "HSE06 against r²SCAN": {"on_each_member's_sign": {"agree": 3, "disagree": 0}, "on_each_pair's_order": {"agree": 3, "disagree": 0}, "mean_difference": 0.0467, "mean_absolute_difference_as_percent_of_the_mean_size": 0.0, "mean_absolute_difference_in_changes_between_members_as_percent_of_their_mean_size": 8.2}, "PBEsol against r²SCAN": {"on_each_member's_sign": {"agree": 3, "disagree": 0}, "on_each_pair's_order": {"agree": 3, "disagree": 0}, "mean_difference": -0.0767, "mean_absolute_difference_as_percent_of_the_mean_size": 0.0, "mean_absolute_difference_in_changes_between_members_as_percent_of_their_mean_size": 9.5}}}, {"quantity": "shift of the named atom's line from the free molecule's, in eV", "methods_and_checks": ["Plane-wave PAW DFT in VASP 6.6.1, as the difference of total energies with and without a core hole, corrected on a surface for the hole's periodic images. Each functional takes the same structure, which r²SCAN+rVV10 in our DFT code relaxed, mostly from a learned potential's proposal. Each element's binding energies are tied to one measured line, so the functionals' agreement on their size shows little, and it's their changes between members that test them. The runs have a frozen core, and on our test molecules r²SCAN's 2p shifts of Al, Si, P and S were on average 6 to 7% larger than all-electron PySCF's, by up to 0.6 eV, and some metals' were off by as large a share or more. A small shift whose initial- and final-state parts nearly cancel can be off by a larger one. A member with unlike atoms of an element gives the sort that its note names. Unless the quantity names an element, that atom can be of another element from one member to the next, as the one that binds comes first. Outside metals each face has its own zero, its vacuum level, so a change of binding energy between faces includes that of their potentials, and spectra wouldn't show it as it stands. Members can differ in their site and coverage, and their own records have the known errors."], "members": [{"member": "HCl", "note": "2p3/2 of Cl, bonded to Si of the surface; counted from free HCl's Cl bonded to H; its sort is unchecked against measurements", "r²SCAN": -2.46, "HSE06": -2.49, "PBEsol": -2.43}, {"member": "Cl2", "note": "2p3/2 of Cl, bonded to Si of the surface; counted from free Cl2's Cl bonded to Cl; its sort is unchecked against measurements", "r²SCAN": -3.33, "HSE06": -3.15, "PBEsol": -3.51}, {"member": "BCl3", "note": "1s of B in BCl2, bonded to 2 Cl, and to N of the surface; counted from free BCl3's B bonded to 3 Cl; its own record has a doubt; its sort is unchecked against measurements. Its energy was slow to settle, probably as electrons drifted into a level that the hole pulls down, so every functional's value may include some or all of that transfer.", "r²SCAN": -1.28, "HSE06": -1.16, "PBEsol": -1.28}], "agreement": {"margin": 0.1, "all methods": {"on_each_member's_sign": {"agree": 3, "disagree": 0}, "on_each_pair's_order": {"agree": 3, "disagree": 0}}, "HSE06 against r²SCAN": {"on_each_member's_sign": {"agree": 3, "disagree": 0}, "on_each_pair's_order": {"agree": 3, "disagree": 0}, "mean_difference": 0.09, "mean_absolute_difference_as_percent_of_the_mean_size": 4.7, "mean_absolute_difference_in_changes_between_members_as_percent_of_their_mean_size": 10.2}, "PBEsol against r²SCAN": {"on_each_member's_sign": {"agree": 3, "disagree": 0}, "on_each_pair's_order": {"agree": 3, "disagree": 0}, "mean_difference": -0.05, "mean_absolute_difference_as_percent_of_the_mean_size": 3.0, "mean_absolute_difference_in_changes_between_members_as_percent_of_their_mean_size": 10.2}}}, {"quantity": "shift from the substrate's own line, of a surface atom that the species has changed, in eV", "methods_and_checks": ["Plane-wave PAW DFT in VASP 6.6.1, as the difference of total energies with and without a core hole, corrected on a surface for the hole's periodic images. Each functional takes the same structure, which r²SCAN+rVV10 in our DFT code relaxed, mostly from a learned potential's proposal. Each element's binding energies are tied to one measured line, so the functionals' agreement on their size shows little, and it's their changes between members that test them. The runs have a frozen core, and on our test molecules r²SCAN's 2p shifts of Al, Si, P and S were on average 6 to 7% larger than all-electron PySCF's, by up to 0.6 eV, and some metals' were off by as large a share or more. A small shift whose initial- and final-state parts nearly cancel can be off by a larger one. A member with unlike atoms of an element gives the sort that its note names. Unless the quantity names an element, that atom can be of another element from one member to the next, as the one that binds comes first. Outside metals each face has its own zero, its vacuum level, so a change of binding energy between faces includes that of their potentials, and spectra wouldn't show it as it stands. Members can differ in their site and coverage, and their own records have the known errors."], "members": [{"member": "HCl", "note": "2p3/2 of surface Si bonded to 3 N, and to Cl of the species; its sort is unchecked against measurements", "r²SCAN": 0.88, "HSE06": 0.9, "PBEsol": 0.83}, {"member": "BCl3", "note": "2p3/2 of surface Si bonded to 3 N, and to Cl of the species; the mean of 1 at 0.50 and 1 at 1.22 in r²SCAN; its sort is unchecked against measurements", "r²SCAN": 0.86, "HSE06": 0.92, "PBEsol": 0.81}], "agreement": {"margin": 0.1, "all methods": {"on_each_member's_sign": {"agree": 2, "disagree": 0}, "on_each_pair's_order": {"agree": 0, "disagree": 0, "too_close_to_tell": 1}}, "HSE06 against r²SCAN": {"on_each_member's_sign": {"agree": 2, "disagree": 0}, "on_each_pair's_order": {"agree": 0, "disagree": 0, "too_close_to_tell": 1}, "mean_difference": 0.04, "mean_absolute_difference_as_percent_of_the_mean_size": 4.6, "mean_absolute_difference_in_changes_between_members_as_percent_of_their_mean_size": null}, "PBEsol against r²SCAN": {"on_each_member's_sign": {"agree": 2, "disagree": 0}, "on_each_pair's_order": {"agree": 0, "disagree": 0, "too_close_to_tell": 1}, "mean_difference": -0.05, "mean_absolute_difference_as_percent_of_the_mean_size": 5.7, "mean_absolute_difference_in_changes_between_members_as_percent_of_their_mean_size": null}}}]}